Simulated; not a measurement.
{"material": "amorphous LuPO₄ on 4H-SiC", "family": "amorphous insulators on GaN and silicon carbide", "design": {"channel": "4H-SiC", "host": "Lu", "guest": "P", "share": 0.5, "nitrogen": 0}, "what": "one periodic stack of amorphous LuPO₄ and 4H-SiC(0001), with two interfaces", "formula": "Lu16C120H24O76P16Si120", "method": "Quenched from the melt with the learned potential PET-MAD, and partly relaxed in r²SCAN with the channel's inner planes held. The barriers use this stack's line-up, HSE06 edges for the channel, and dielectric-dependent PBE0 edges for the vibrating glass. The channel is two mirrored halves, whose backs are capped with hydrogen and face each other across a gap.", "check_against_measurements": {"summary": "Barriers for holes were compared with 18 photoemission values from three groups, mostly of simple oxides on GaN. A change of insulator within one group's values was 0.63 eV off, against 1.03 eV for predicting no change, but among the metal oxides alone it was hardly better than predicting no change. Barriers for electrons failed the same check (1.6 eV off, no better than no change), and oxynitrides, the interface's own dipole and the other properties are unchecked.", "properties": {"barrier for holes": {"bar": "missed, with an error in a change of 0.63 eV, where 0.5 was allowed and predicting no change gives 1.03", "least_change_taken_as_resolved": "0.65 eV"}}, "failed": {"barrier for electrons": "an error in a change of 1.63 eV, against a bar of 0.50 and 1.60 for predicting no change"}}, "known_limit": "Against 12 measured cases on GaN and SiC, ten of this method's conduction edges were within about 0.8 eV, as often high as low. MgO's was about 3 eV too low, and that of an oxide of Al and Ti 1.5 eV too high. So a change in the barrier for electrons between insulators was no better than predicting none.", "caveats": ["By our own rule, a cell is partly crystallised if its cations' strongest Bragg peak is over half a perfect crystal's. Glassy ones have 0.15 to 0.4 of it, and some lie between.", "The hybrid's gaps of these glasses can miss those of real films by about 2 eV either way. Silica's is 9.9 eV against a measured 8.9 (Afanas'ev and Stesmans, 2000), and MgO's barriers on GaN are 2.3 eV for holes and 0.1 for electrons, against a measured 1.2 and 2.8 (Supardan and colleagues, 2019)."], "quench_ps": 13.8, "partly_crystallised": false, "strongest_bragg_peak_of_the_cations": 0.256, "barriers_ev": {"electrons": 2.683, "holes": 2.293}, "r2scan_gap_at_one_k_point_ev": 2.705, "largest_force_left_ev_angstrom": 0.045, "structure_from_learned_potential": {"lattice_angstrom": [[9.228, 5.328, 0.0], [-9.228, 5.328, 0.0], [0.0, 0.0, 44.953]], "sites_fractional": [["Si", 0.9995, 0.5029, 0.6077], ["Si", 0.1651, 0.8306, 0.6055], ["Si", 0.0062, 0.0032, 0.609], ["Si", 0.1706, 0.3409, 0.6107], ["Si", 0.3272, 0.6675, 0.6063], ["Si", 0.3309, 0.1668, 0.609], ["Si", 0.4986, 0.4999, 0.6097], ["Si", 0.657, 0.8253, 0.61], ["Si", 0.5049, 0.0037, 0.6095], ["Si", 0.6651, 0.3363, 0.6121], ["Si", 0.8327, 0.6712, 0.612], ["Si", 0.8377, 0.1691, 0.6096], ["C", 0.163, 0.6654, 0.5921], ["C", 0.3356, 0.001, 0.5961], ["C", 0.1671, 0.1706, 0.5955], ["C", 0.3346, 0.5042, 0.595], ["C", 0.498, 0.8352, 0.5953], ["C", 0.4977, 0.3315, 0.596], ["C", 0.6666, 0.6669, 0.5958], ["C", 0.8316, 0.9963, 0.5979], ["C", 0.6699, 0.1701, 0.5968], ["C", 0.8316, 0.503, 0.5969], ["C", 0.9993, 0.8348, 0.5954], ["C", 0.0008, 0.3356, 0.5958], ["Si", 0.1656, 0.6658, 0.5517], ["Si", 0.3344, 0.0007, 0.5533], ["Si", 0.167, 0.1678, 0.5535], ["Si", 0.3335, 0.5004, 0.5534], ["Si", 0.4999, 0.8337, 0.5532], ["Si", 0.4996, 0.333, 0.5539], ["Si", 0.6668, 0.6667, 0.5539], ["Si", 0.8329, 0.9989, 0.5542], ["Si", 0.6674, 0.1678, 0.554], ["Si", 0.8324, 0.5006, 0.5542], ["Si", 0.9989, 0.8331, 0.5533], ["Si", 0.0001, 0.3338, 0.5536], ["C", 0.1667, 0.5, 0.5397], ["C", 0.3333, 0.8333, 0.5397], ["C", 0.1667, 1.0, 0.5397], ["C", 0.3333, 0.3333, 0.5397], ["C", 0.5, 0.6667, 0.5397], ["C", 0.5, 0.1667, 0.5397], ["C", 0.6667, 0.5, 0.5397], ["C", 0.8333, 0.8333, 0.5397], ["C", 0.6667, 1.0, 0.5397], ["C", 0.8333, 0.3333, 0.5397], ["C", 0.0, 0.6667, 0.5397], ["C", 0.0, 0.1667, 0.5397], ["Si", 0.1667, 0.5, 0.4976], ["Si", 0.3333, 0.8333, 0.4976], ["Si", 0.1667, 1.0, 0.4976], ["Si", 0.3333, 0.3333, 0.4976], ["Si", 0.5, 0.6667, 0.4976], ["Si", 0.5, 0.1667, 0.4976], ["Si", 0.6667, 0.5, 0.4976], ["Si", 0.8333, 0.8333, 0.4976], ["Si", 0.6667, 1.0, 0.4976], ["Si", 0.8333, 0.3333, 0.4976], ["Si", 0.0, 0.6667, 0.4976], ["Si", 0.0, 0.1667, 0.4976], ["C", 0.1667, 0.6667, 0.4836], ["C", 0.3333, 0.0, 0.4836], ["C", 0.1667, 0.1667, 0.4836], ["C", 0.3333, 0.5, 0.4836], ["C", 0.5, 0.8333, 0.4836], ["C", 0.5, 0.3333, 0.4836], ["C", 0.6667, 0.6667, 0.4836], ["C", 0.8333, 0.0, 0.4836], ["C", 0.6667, 0.1667, 0.4836], ["C", 0.8333, 0.5, 0.4836], ["C", 0.0, 0.8333, 0.4836], ["C", 0.0, 0.3333, 0.4836], ["Si", 0.1667, 0.6667, 0.4416], ["Si", 0.3333, 0.0, 0.4416], ["Si", 0.1667, 0.1667, 0.4416], ["Si", 0.3333, 0.5, 0.4416], ["Si", 0.5, 0.8333, 0.4416], ["Si", 0.5, 0.3333, 0.4416], ["Si", 0.6667, 0.6667, 0.4416], ["Si", 0.8333, 0.0, 0.4416], ["Si", 0.6667, 0.1667, 0.4416], ["Si", 0.8333, 0.5, 0.4416], ["Si", 0.0, 0.8333, 0.4416], ["Si", 0.0, 0.3333, 0.4416], ["C", 1.0, 0.5, 0.4277], ["C", 0.1667, 0.8333, 0.4277], ["C", 0.0, 0.0, 0.4277], ["C", 0.1667, 0.3333, 0.4277], ["C", 0.3333, 0.6667, 0.4277], ["C", 0.3333, 0.1667, 0.4277], ["C", 0.5, 0.5, 0.4277], ["C", 0.6667, 0.8333, 0.4277], ["C", 0.5, 1.0, 0.4277], ["C", 0.6667, 0.3333, 0.4277], ["C", 0.8333, 0.6667, 0.4277], ["C", 0.8333, 0.1667, 0.4277], ["Si", 1.0, 0.5, 0.3856], ["Si", 0.1667, 0.8333, 0.3856], ["Si", 0.0, 0.0, 0.3856], ["Si", 0.1667, 0.3333, 0.3856], ["Si", 0.3333, 0.6667, 0.3856], ["Si", 0.3333, 0.1667, 0.3856], ["Si", 0.5, 0.5, 0.3856], ["Si", 0.6667, 0.8333, 0.3856], ["Si", 0.5, 1.0, 0.3856], ["Si", 0.6667, 0.3333, 0.3856], ["Si", 0.8333, 0.6667, 0.3856], ["Si", 0.8333, 0.1667, 0.3856], ["C", 0.1667, 0.6667, 0.3715], ["C", 0.3333, 0.0, 0.3715], ["C", 0.1667, 0.1667, 0.3715], ["C", 0.3333, 0.5, 0.3715], ["C", 0.5, 0.8333, 0.3715], ["C", 0.5, 0.3333, 0.3715], ["C", 0.6667, 0.6667, 0.3715], ["C", 0.8333, 0.0, 0.3715], ["C", 0.6667, 0.1667, 0.3715], ["C", 0.8333, 0.5, 0.3715], ["C", 0.0, 0.8333, 0.3715], ["C", 0.0, 0.3333, 0.3715], ["H", 0.1667, 0.6667, 0.3477], ["H", 0.3333, 0.0, 0.3477], ["H", 0.1667, 0.1667, 0.3477], ["H", 0.3333, 0.5, 0.3477], ["H", 0.5, 0.8333, 0.3477], ["H", 0.5, 0.3333, 0.3477], ["H", 0.6667, 0.6667, 0.3477], ["H", 0.8333, 0.0, 0.3477], ["H", 0.6667, 0.1667, 0.3477], ["H", 0.8333, 0.5, 0.3477], ["H", 0.0, 0.8333, 0.3477], ["H", 0.0, 0.3333, 0.3477], ["Si", 0.0001, 0.5043, 0.0006], ["Si", 0.1686, 0.8363, 0.0002], ["Si", 0.0016, 0.0021, 0.0024], ["Si", 0.172, 0.3397, 0.9989], ["Si", 0.3359, 0.6697, 0.9989], ["Si", 0.3321, 0.1671, 0.999], ["Si", 0.5012, 0.5014, 0.999], ["Si", 0.6695, 0.8374, 0.0017], ["Si", 0.5001, 0.0015, 0.9987], ["Si", 0.6657, 0.3361, 0.9987], ["Si", 0.8348, 0.6706, 0.9987], ["Si", 0.8363, 0.1679, 0.0035], ["C", 0.1683, 0.6689, 0.0137], ["C", 0.335, 0.0019, 0.014], ["C", 0.1672, 0.1705, 0.0135], ["C", 0.3357, 0.5031, 0.0139], ["C", 0.5025, 0.8366, 0.0134], ["C", 0.5003, 0.3341, 0.0132], ["C", 0.6681, 0.6697, 0.0133], ["C", 0.8348, 0.0013, 0.016], ["C", 0.6682, 0.1696, 0.0128], ["C", 0.8317, 0.5016, 0.0134], ["C", 0.0014, 0.8356, 0.0142], ["C", 0.0025, 0.3369, 0.0138], ["Si", 0.1672, 0.6671, 0.0558], ["Si", 0.3336, 0.0002, 0.0557], ["Si", 0.1673, 0.1677, 0.0559], ["Si", 0.3337, 0.5005, 0.0556], ["Si", 0.5, 0.8336, 0.0558], ["Si", 0.5001, 0.3334, 0.0555], ["Si", 0.6667, 0.667, 0.0557], ["Si", 0.8334, 0.9998, 0.0574], ["Si", 0.6663, 0.1675, 0.0558], ["Si", 0.8325, 0.5001, 0.0557], ["Si", 0.0004, 0.8336, 0.0562], ["Si", 0.001, 0.3344, 0.0562], ["C", 0.1667, 0.5, 0.0699], ["C", 0.3333, 0.8333, 0.0699], ["C", 0.1667, 1.0, 0.0699], ["C", 0.3333, 0.3333, 0.0699], ["C", 0.5, 0.6667, 0.0699], ["C", 0.5, 0.1667, 0.0699], ["C", 0.6667, 0.5, 0.0699], ["C", 0.8333, 0.8333, 0.0699], ["C", 0.6667, 1.0, 0.0699], ["C", 0.8333, 0.3333, 0.0699], ["C", 0.0, 0.6667, 0.0699], ["C", 0.0, 0.1667, 0.0699], ["Si", 0.1667, 0.5, 0.112], ["Si", 0.3333, 0.8333, 0.112], ["Si", 0.1667, 1.0, 0.112], ["Si", 0.3333, 0.3333, 0.112], ["Si", 0.5, 0.6667, 0.112], ["Si", 0.5, 0.1667, 0.112], ["Si", 0.6667, 0.5, 0.112], ["Si", 0.8333, 0.8333, 0.112], ["Si", 0.6667, 1.0, 0.112], ["Si", 0.8333, 0.3333, 0.112], ["Si", 0.0, 0.6667, 0.112], ["Si", 0.0, 0.1667, 0.112], ["C", 0.1667, 0.6667, 0.1261], ["C", 0.3333, 0.0, 0.1261], ["C", 0.1667, 0.1667, 0.1261], ["C", 0.3333, 0.5, 0.1261], ["C", 0.5, 0.8333, 0.1261], ["C", 0.5, 0.3333, 0.1261], ["C", 0.6667, 0.6667, 0.1261], ["C", 0.8333, 0.0, 0.1261], ["C", 0.6667, 0.1667, 0.1261], ["C", 0.8333, 0.5, 0.1261], ["C", 0.0, 0.8333, 0.1261], ["C", 0.0, 0.3333, 0.1261], ["Si", 0.1667, 0.6667, 0.168], ["Si", 0.3333, 0.0, 0.168], ["Si", 0.1667, 0.1667, 0.168], ["Si", 0.3333, 0.5, 0.168], ["Si", 0.5, 0.8333, 0.168], ["Si", 0.5, 0.3333, 0.168], ["Si", 0.6667, 0.6667, 0.168], ["Si", 0.8333, 0.0, 0.168], ["Si", 0.6667, 0.1667, 0.168], ["Si", 0.8333, 0.5, 0.168], ["Si", 0.0, 0.8333, 0.168], ["Si", 0.0, 0.3333, 0.168], ["C", 1.0, 0.5, 0.1819], ["C", 0.1667, 0.8333, 0.1819], ["C", 0.0, 0.0, 0.1819], ["C", 0.1667, 0.3333, 0.1819], ["C", 0.3333, 0.6667, 0.1819], ["C", 0.3333, 0.1667, 0.1819], ["C", 0.5, 0.5, 0.1819], ["C", 0.6667, 0.8333, 0.1819], ["C", 0.5, 1.0, 0.1819], ["C", 0.6667, 0.3333, 0.1819], ["C", 0.8333, 0.6667, 0.1819], ["C", 0.8333, 0.1667, 0.1819], ["Si", 1.0, 0.5, 0.224], ["Si", 0.1667, 0.8333, 0.224], ["Si", 0.0, 0.0, 0.224], ["Si", 0.1667, 0.3333, 0.224], ["Si", 0.3333, 0.6667, 0.224], ["Si", 0.3333, 0.1667, 0.224], ["Si", 0.5, 0.5, 0.224], ["Si", 0.6667, 0.8333, 0.224], ["Si", 0.5, 1.0, 0.224], ["Si", 0.6667, 0.3333, 0.224], ["Si", 0.8333, 0.6667, 0.224], ["Si", 0.8333, 0.1667, 0.224], ["C", 0.1667, 0.6667, 0.2381], ["C", 0.3333, 0.0, 0.2381], ["C", 0.1667, 0.1667, 0.2381], ["C", 0.3333, 0.5, 0.2381], ["C", 0.5, 0.8333, 0.2381], ["C", 0.5, 0.3333, 0.2381], ["C", 0.6667, 0.6667, 0.2381], ["C", 0.8333, 0.0, 0.2381], ["C", 0.6667, 0.1667, 0.2381], ["C", 0.8333, 0.5, 0.2381], ["C", 0.0, 0.8333, 0.2381], ["C", 0.0, 0.3333, 0.2381], ["H", 0.1667, 0.6667, 0.2619], ["H", 0.3333, 0.0, 0.2619], ["H", 0.1667, 0.1667, 0.2619], ["H", 0.3333, 0.5, 0.2619], ["H", 0.5, 0.8333, 0.2619], ["H", 0.5, 0.3333, 0.2619], ["H", 0.6667, 0.6667, 0.2619], ["H", 0.8333, 0.0, 0.2619], ["H", 0.6667, 0.1667, 0.2619], ["H", 0.8333, 0.5, 0.2619], ["H", 0.0, 0.8333, 0.2619], ["H", 0.0, 0.3333, 0.2619], ["O", 0.8492, 0.1471, 0.9658], ["O", 0.2019, 0.0432, 0.883], ["O", 0.6856, 0.7807, 0.8494], ["Lu", 0.2505, 0.884, 0.7248], ["P", 0.5567, 0.7496, 0.6786], ["P", 0.1616, 0.675, 0.6569], ["O", 0.2977, 0.0615, 0.7523], ["O", 0.8073, 0.9603, 0.786], ["Lu", 0.7306, 0.6242, 0.8766], ["Lu", 0.9992, 0.6778, 0.9346], ["P", 0.866, 0.1582, 0.6803], ["O", 0.4093, 0.6272, 0.6841], ["O", 0.3459, 0.6769, 0.963], ["O", 0.4253, 0.7156, 0.8542], ["O", 0.5022, 0.5013, 0.6449], ["O", 0.5196, 0.2129, 0.9125], ["O", 0.8579, 0.0331, 0.9195], ["O", 0.298, 0.6796, 0.6424], ["O", 0.9958, 0.2464, 0.7828], ["P", 0.8757, 0.0901, 0.7667], ["P", 0.1104, 0.8761, 0.8823], ["O", 0.6707, 0.2281, 0.8573], ["O", 0.0271, 0.5343, 0.6446], ["Lu", 0.6694, 0.7255, 0.7967], ["Lu", 0.0081, 0.3505, 0.9367], ["Lu", 0.402, 0.2869, 0.7469], ["O", 0.8562, 0.171, 0.6457], ["O", 0.5042, 0.5033, 0.9633], ["O", 0.4944, 0.2843, 0.8195], ["O", 0.7722, 0.2674, 0.9208], ["O", 0.6037, 0.9235, 0.8835], ["O", 0.197, 0.8321, 0.9043], ["P", 0.7567, 0.2295, 0.8285], ["P", 0.8425, 0.0049, 0.952], ["Lu", 0.3412, 0.0111, 0.9374], ["O", 0.8556, 0.0156, 0.6877], ["O", 0.0035, 0.7976, 0.7321], ["O", 0.581, 0.2835, 0.7621], ["P", 0.1765, 0.077, 0.6677], ["Lu", 0.7863, 0.3264, 0.7686], ["O", 0.4988, 0.0049, 0.9628], ["O", 0.701, 0.872, 0.9635], ["O", 0.1657, 0.8365, 0.9637], ["O", 0.159, 0.8063, 0.6419], ["O", 0.7094, 0.1489, 0.688], ["O", 0.1327, 0.5418, 0.8537], ["O", 0.7693, 0.6712, 0.7616], ["O", 0.0922, 0.8087, 0.8517], ["O", 0.5693, 0.6799, 0.8968], ["P", 0.3985, 0.789, 0.7653], ["O", 0.232, 0.5015, 0.9037], ["O", 0.2831, 0.7039, 0.7421], ["O", 0.4395, 0.3856, 0.7053], ["O", 0.7251, 0.4747, 0.9122], ["O", 0.1747, 0.18, 0.6894], ["O", 0.8014, 0.5953, 0.7095], ["Lu", 0.9006, 0.8254, 0.6882], ["O", 0.2002, 0.3628, 0.7407], ["O", 0.9947, 0.5045, 0.964], ["O", 0.3198, 0.7996, 0.794], ["O", 0.3194, 0.1563, 0.9635], ["P", 0.1283, 0.2508, 0.7647], ["O", 0.9751, 0.9997, 0.9647], ["O", 0.6576, 0.1362, 0.8028], ["Lu", 0.4067, 0.5711, 0.9335], ["O", 0.1484, 0.9437, 0.6852], ["O", 0.5222, 0.0073, 0.6467], ["O", 0.6593, 0.3407, 0.6475], ["P", 0.6676, 0.3249, 0.9266], ["O", 0.6585, 0.3348, 0.961], ["O", 0.6168, 0.8054, 0.6463], ["O", 0.9526, 0.798, 0.8961], ["O", 0.9829, 0.2936, 0.6936], ["O", 0.4747, 0.9477, 0.7542], ["Lu", 0.2687, 0.7706, 0.8387], ["O", 0.0074, 0.3088, 0.8868], ["O", 0.5081, 0.4267, 0.8622], ["O", 0.4856, 0.5104, 0.8073], ["O", 0.5521, 0.8859, 0.6919], ["O", 0.5028, 0.7356, 0.7729], ["O", 0.4407, 0.0428, 0.6963], ["O", 0.7133, 0.556, 0.8293], ["Lu", 0.6227, 0.4739, 0.6781], ["O", 0.6679, 0.725, 0.6939], ["O", 0.181, 0.3533, 0.6457], ["O", 0.1732, 0.3523, 0.9626], ["Lu", 0.7836, 0.1326, 0.8842], ["O", 0.7882, 0.1346, 0.7482], ["P", 0.871, 0.6486, 0.7409], ["P", 0.1024, 0.4768, 0.8839], ["Lu", 0.2448, 0.4053, 0.6913], ["O", 0.3095, 0.1426, 0.6463], ["O", 0.8342, 0.6876, 0.648], ["Lu", 0.4356, 0.1771, 0.8635], ["O", 0.1671, 0.6876, 0.6894], ["O", 0.845, 0.6769, 0.9633], ["O", 0.3806, 0.0022, 0.8366], ["O", 0.8433, 0.1596, 0.8392], ["O", 0.0358, 0.0089, 0.6462], ["O", 0.9129, 0.543, 0.7537], ["O", 0.8455, 0.379, 0.8148], ["Lu", 0.4382, 0.0721, 0.7894], ["P", 0.5468, 0.4427, 0.8283], ["O", 0.2369, 0.2433, 0.784], ["P", 0.5527, 0.0256, 0.6807], ["P", 0.5671, 0.7779, 0.8705], ["O", 0.0109, 0.0965, 0.7492], ["O", 0.0184, 0.5276, 0.9044]]}, "structure_after_r2scan": {"lattice_angstrom": [[9.228, 5.328, 0.0], [-9.228, 5.328, 0.0], [0.0, 0.0, 44.953]], "sites_fractional": [["Si", 0.9994, 0.5009, 0.6078], ["Si", 0.1647, 0.8291, 0.6057], ["Si", 0.0053, 0.0009, 0.6092], ["Si", 0.1705, 0.3393, 0.6115], ["Si", 0.3279, 0.6664, 0.6066], ["Si", 0.3305, 0.1645, 0.6092], ["Si", 0.4986, 0.4981, 0.6101], ["Si", 0.6567, 0.8233, 0.61], ["Si", 0.5051, 0.0018, 0.6095], ["Si", 0.6648, 0.3339, 0.6123], ["Si", 0.8322, 0.6689, 0.6119], ["Si", 0.8375, 0.1676, 0.6101], ["C", 0.1633, 0.6642, 0.5923], ["C", 0.3355, 0.9994, 0.5963], ["C", 0.1669, 0.169, 0.5958], ["C", 0.3344, 0.5026, 0.5954], ["C", 0.4982, 0.8338, 0.5953], ["C", 0.4973, 0.3297, 0.5962], ["C", 0.6661, 0.6652, 0.5958], ["C", 0.8312, 0.995, 0.5982], ["C", 0.6699, 0.1684, 0.5969], ["C", 0.8316, 0.5011, 0.597], ["C", 0.9992, 0.8333, 0.5953], ["C", 0.0007, 0.3338, 0.596], ["Si", 0.1656, 0.6656, 0.5519], ["Si", 0.3345, 0.0004, 0.5535], ["Si", 0.167, 0.1677, 0.5538], ["Si", 0.3335, 0.5001, 0.5537], ["Si", 0.4999, 0.8334, 0.5533], ["Si", 0.4994, 0.3325, 0.5542], ["Si", 0.6667, 0.6663, 0.554], ["Si", 0.8327, 0.9984, 0.5543], ["Si", 0.6675, 0.1676, 0.5542], ["Si", 0.8324, 0.5001, 0.5544], ["Si", 0.9989, 0.8327, 0.5534], ["Si", 0.0002, 0.3335, 0.5539], ["C", 0.1667, 0.5, 0.5397], ["C", 0.3333, 0.8333, 0.5397], ["C", 0.1667, 1.0, 0.5397], ["C", 0.3333, 0.3333, 0.5397], ["C", 0.5, 0.6667, 0.5397], ["C", 0.5, 0.1667, 0.5397], ["C", 0.6667, 0.5, 0.5397], ["C", 0.8333, 0.8333, 0.5397], ["C", 0.6667, 1.0, 0.5397], ["C", 0.8333, 0.3333, 0.5397], ["C", 0.0, 0.6667, 0.5397], ["C", 0.0, 0.1667, 0.5397], ["Si", 0.1667, 0.5, 0.4976], ["Si", 0.3333, 0.8333, 0.4976], ["Si", 0.1667, 1.0, 0.4976], ["Si", 0.3333, 0.3333, 0.4976], ["Si", 0.5, 0.6667, 0.4976], ["Si", 0.5, 0.1667, 0.4976], ["Si", 0.6667, 0.5, 0.4976], ["Si", 0.8333, 0.8333, 0.4976], ["Si", 0.6667, 1.0, 0.4976], ["Si", 0.8333, 0.3333, 0.4976], ["Si", 0.0, 0.6667, 0.4976], ["Si", 0.0, 0.1667, 0.4976], ["C", 0.1667, 0.6667, 0.4836], ["C", 0.3333, 0.0, 0.4836], ["C", 0.1667, 0.1667, 0.4836], ["C", 0.3333, 0.5, 0.4836], ["C", 0.5, 0.8333, 0.4836], ["C", 0.5, 0.3333, 0.4836], ["C", 0.6667, 0.6667, 0.4836], ["C", 0.8333, 0.0, 0.4836], ["C", 0.6667, 0.1667, 0.4836], ["C", 0.8333, 0.5, 0.4836], ["C", 0.0, 0.8333, 0.4836], ["C", 0.0, 0.3333, 0.4836], ["Si", 0.1667, 0.6667, 0.4416], ["Si", 0.3333, 0.0, 0.4416], ["Si", 0.1667, 0.1667, 0.4416], ["Si", 0.3333, 0.5, 0.4416], ["Si", 0.5, 0.8333, 0.4416], ["Si", 0.5, 0.3333, 0.4416], ["Si", 0.6667, 0.6667, 0.4416], ["Si", 0.8333, 0.0, 0.4416], ["Si", 0.6667, 0.1667, 0.4416], ["Si", 0.8333, 0.5, 0.4416], ["Si", 0.0, 0.8333, 0.4416], ["Si", 0.0, 0.3333, 0.4416], ["C", 1.0, 0.5, 0.4277], ["C", 0.1667, 0.8333, 0.4277], ["C", 0.0, 0.0, 0.4277], ["C", 0.1667, 0.3333, 0.4277], ["C", 0.3333, 0.6667, 0.4277], ["C", 0.3333, 0.1667, 0.4277], ["C", 0.5, 0.5, 0.4277], ["C", 0.6667, 0.8333, 0.4277], ["C", 0.5, 1.0, 0.4277], ["C", 0.6667, 0.3333, 0.4277], ["C", 0.8333, 0.6667, 0.4277], ["C", 0.8333, 0.1667, 0.4277], ["Si", 1.0, 0.5, 0.3856], ["Si", 0.1667, 0.8333, 0.3856], ["Si", 0.0, 0.0, 0.3856], ["Si", 0.1667, 0.3333, 0.3856], ["Si", 0.3333, 0.6667, 0.3856], ["Si", 0.3333, 0.1667, 0.3856], ["Si", 0.5, 0.5, 0.3856], ["Si", 0.6667, 0.8333, 0.3856], ["Si", 0.5, 1.0, 0.3856], ["Si", 0.6667, 0.3333, 0.3856], ["Si", 0.8333, 0.6667, 0.3856], ["Si", 0.8333, 0.1667, 0.3856], ["C", 0.1667, 0.6667, 0.3715], ["C", 0.3333, 0.0, 0.3715], ["C", 0.1667, 0.1667, 0.3715], ["C", 0.3333, 0.5, 0.3715], ["C", 0.5, 0.8333, 0.3715], ["C", 0.5, 0.3333, 0.3715], ["C", 0.6667, 0.6667, 0.3715], ["C", 0.8333, 0.0, 0.3715], ["C", 0.6667, 0.1667, 0.3715], ["C", 0.8333, 0.5, 0.3715], ["C", 0.0, 0.8333, 0.3715], ["C", 0.0, 0.3333, 0.3715], ["H", 0.1667, 0.6667, 0.3477], ["H", 0.3333, 0.0, 0.3477], ["H", 0.1667, 0.1667, 0.3477], ["H", 0.3333, 0.5, 0.3477], ["H", 0.5, 0.8333, 0.3477], ["H", 0.5, 0.3333, 0.3477], ["H", 0.6667, 0.6667, 0.3477], ["H", 0.8333, 0.0, 0.3477], ["H", 0.6667, 0.1667, 0.3477], ["H", 0.8333, 0.5, 0.3477], ["H", 0.0, 0.8333, 0.3477], ["H", 0.0, 0.3333, 0.3477], ["Si", 0.9985, 0.5011, 0.0004], ["Si", 0.1661, 0.8329, 0.0003], ["Si", 0.0007, 0.9996, 0.0027], ["Si", 0.1717, 0.338, 0.9989], ["Si", 0.3355, 0.6675, 0.999], ["Si", 0.3305, 0.1642, 0.999], ["Si", 0.501, 0.4992, 0.9992], ["Si", 0.6681, 0.8347, 0.0018], ["Si", 0.498, 0.9987, 0.9987], ["Si", 0.6638, 0.3326, 0.9987], ["Si", 0.8332, 0.6677, 0.9989], ["Si", 0.8348, 0.1649, 0.0036], ["C", 0.167, 0.6661, 0.0136], ["C", 0.333, 0.9992, 0.0141], ["C", 0.1664, 0.1687, 0.0135], ["C", 0.3353, 0.5012, 0.0139], ["C", 0.5014, 0.8347, 0.0135], ["C", 0.4992, 0.3313, 0.0132], ["C", 0.6674, 0.6677, 0.0135], ["C", 0.8337, 0.999, 0.0162], ["C", 0.667, 0.1671, 0.0128], ["C", 0.8303, 0.4986, 0.0133], ["C", 0.0001, 0.8333, 0.0144], ["C", 0.0015, 0.3345, 0.0136], ["Si", 0.167, 0.6666, 0.0557], ["Si", 0.3332, 0.9997, 0.0557], ["Si", 0.1671, 0.1674, 0.0558], ["Si", 0.3336, 0.5001, 0.0556], ["Si", 0.4998, 0.8332, 0.0557], ["Si", 0.4999, 0.3328, 0.0554], ["Si", 0.6665, 0.6666, 0.0557], ["Si", 0.8332, 0.9993, 0.0573], ["Si", 0.6661, 0.167, 0.0557], ["Si", 0.8321, 0.4995, 0.0555], ["Si", 0.0001, 0.8332, 0.0561], ["Si", 0.0009, 0.3341, 0.056], ["C", 0.1667, 0.5, 0.0699], ["C", 0.3333, 0.8333, 0.0699], ["C", 0.1667, 1.0, 0.0699], ["C", 0.3333, 0.3333, 0.0699], ["C", 0.5, 0.6667, 0.0699], ["C", 0.5, 0.1667, 0.0699], ["C", 0.6667, 0.5, 0.0699], ["C", 0.8333, 0.8333, 0.0699], ["C", 0.6667, 1.0, 0.0699], ["C", 0.8333, 0.3333, 0.0699], ["C", 0.0, 0.6667, 0.0699], ["C", 0.0, 0.1667, 0.0699], ["Si", 0.1667, 0.5, 0.112], ["Si", 0.3333, 0.8333, 0.112], ["Si", 0.1667, 1.0, 0.112], ["Si", 0.3333, 0.3333, 0.112], ["Si", 0.5, 0.6667, 0.112], ["Si", 0.5, 0.1667, 0.112], ["Si", 0.6667, 0.5, 0.112], ["Si", 0.8333, 0.8333, 0.112], ["Si", 0.6667, 1.0, 0.112], ["Si", 0.8333, 0.3333, 0.112], ["Si", 0.0, 0.6667, 0.112], ["Si", 0.0, 0.1667, 0.112], ["C", 0.1667, 0.6667, 0.1261], ["C", 0.3333, 0.0, 0.1261], ["C", 0.1667, 0.1667, 0.1261], ["C", 0.3333, 0.5, 0.1261], ["C", 0.5, 0.8333, 0.1261], ["C", 0.5, 0.3333, 0.1261], ["C", 0.6667, 0.6667, 0.1261], ["C", 0.8333, 0.0, 0.1261], ["C", 0.6667, 0.1667, 0.1261], ["C", 0.8333, 0.5, 0.1261], ["C", 0.0, 0.8333, 0.1261], ["C", 0.0, 0.3333, 0.1261], ["Si", 0.1667, 0.6667, 0.168], ["Si", 0.3333, 0.0, 0.168], ["Si", 0.1667, 0.1667, 0.168], ["Si", 0.3333, 0.5, 0.168], ["Si", 0.5, 0.8333, 0.168], ["Si", 0.5, 0.3333, 0.168], ["Si", 0.6667, 0.6667, 0.168], ["Si", 0.8333, 0.0, 0.168], ["Si", 0.6667, 0.1667, 0.168], ["Si", 0.8333, 0.5, 0.168], ["Si", 0.0, 0.8333, 0.168], ["Si", 0.0, 0.3333, 0.168], ["C", 1.0, 0.5, 0.1819], ["C", 0.1667, 0.8333, 0.1819], ["C", 0.0, 0.0, 0.1819], ["C", 0.1667, 0.3333, 0.1819], ["C", 0.3333, 0.6667, 0.1819], ["C", 0.3333, 0.1667, 0.1819], ["C", 0.5, 0.5, 0.1819], ["C", 0.6667, 0.8333, 0.1819], ["C", 0.5, 1.0, 0.1819], ["C", 0.6667, 0.3333, 0.1819], ["C", 0.8333, 0.6667, 0.1819], ["C", 0.8333, 0.1667, 0.1819], ["Si", 1.0, 0.5, 0.224], ["Si", 0.1667, 0.8333, 0.224], ["Si", 0.0, 0.0, 0.224], ["Si", 0.1667, 0.3333, 0.224], ["Si", 0.3333, 0.6667, 0.224], ["Si", 0.3333, 0.1667, 0.224], ["Si", 0.5, 0.5, 0.224], ["Si", 0.6667, 0.8333, 0.224], ["Si", 0.5, 1.0, 0.224], ["Si", 0.6667, 0.3333, 0.224], ["Si", 0.8333, 0.6667, 0.224], ["Si", 0.8333, 0.1667, 0.224], ["C", 0.1667, 0.6667, 0.2381], ["C", 0.3333, 0.0, 0.2381], ["C", 0.1667, 0.1667, 0.2381], ["C", 0.3333, 0.5, 0.2381], ["C", 0.5, 0.8333, 0.2381], ["C", 0.5, 0.3333, 0.2381], ["C", 0.6667, 0.6667, 0.2381], ["C", 0.8333, 0.0, 0.2381], ["C", 0.6667, 0.1667, 0.2381], ["C", 0.8333, 0.5, 0.2381], ["C", 0.0, 0.8333, 0.2381], ["C", 0.0, 0.3333, 0.2381], ["H", 0.1667, 0.6667, 0.2619], ["H", 0.3333, 0.0, 0.2619], ["H", 0.1667, 0.1667, 0.2619], ["H", 0.3333, 0.5, 0.2619], ["H", 0.5, 0.8333, 0.2619], ["H", 0.5, 0.3333, 0.2619], ["H", 0.6667, 0.6667, 0.2619], ["H", 0.8333, 0.0, 0.2619], ["H", 0.6667, 0.1667, 0.2619], ["H", 0.8333, 0.5, 0.2619], ["H", 0.0, 0.8333, 0.2619], ["H", 0.0, 0.3333, 0.2619], ["O", 0.8501, 0.1435, 0.9659], ["O", 0.1971, 0.0277, 0.8828], ["O", 0.6728, 0.7548, 0.8487], ["Lu", 0.2492, 0.8762, 0.7248], ["P", 0.5548, 0.7416, 0.6784], ["P", 0.1616, 0.6726, 0.6568], ["O", 0.3001, 0.0551, 0.7524], ["O", 0.7954, 0.937, 0.7856], ["Lu", 0.7215, 0.6021, 0.8754], ["Lu", 0.9925, 0.6678, 0.9348], ["P", 0.8647, 0.1524, 0.6807], ["O", 0.4075, 0.6194, 0.6842], ["O", 0.3451, 0.6717, 0.9631], ["O", 0.4154, 0.6968, 0.8544], ["O", 0.5029, 0.4976, 0.6453], ["O", 0.5113, 0.2008, 0.9126], ["O", 0.8582, 0.0273, 0.9199], ["O", 0.3, 0.6809, 0.6427], ["O", 0.9837, 0.2209, 0.783], ["P", 0.8655, 0.0662, 0.7661], ["P", 0.1044, 0.8607, 0.8821], ["O", 0.6625, 0.2054, 0.8568], ["O", 0.0283, 0.5313, 0.6448], ["Lu", 0.6603, 0.7052, 0.7954], ["Lu", 0.0025, 0.3418, 0.9366], ["Lu", 0.406, 0.2844, 0.7499], ["O", 0.8569, 0.17, 0.6462], ["O", 0.5043, 0.4995, 0.9637], ["O", 0.4924, 0.2598, 0.8179], ["O", 0.7627, 0.252, 0.921], ["O", 0.6007, 0.9004, 0.8841], ["O", 0.1893, 0.817, 0.9046], ["P", 0.75, 0.2053, 0.8282], ["P", 0.8421, 0.0002, 0.9524], ["Lu", 0.3331, 0.002, 0.9374], ["O", 0.8547, 0.0096, 0.6875], ["O", 0.0035, 0.7851, 0.7324], ["O", 0.5845, 0.2684, 0.7613], ["P", 0.1746, 0.0715, 0.6678], ["Lu", 0.7885, 0.3094, 0.7679], ["O", 0.4928, 1.0, 0.963], ["O", 0.7002, 0.8689, 0.9638], ["O", 0.1599, 0.8295, 0.9639], ["O", 0.157, 0.8032, 0.6422], ["O", 0.7078, 0.1412, 0.6886], ["O", 0.1206, 0.5248, 0.8529], ["O", 0.768, 0.6576, 0.7612], ["O", 0.0873, 0.7918, 0.8518], ["O", 0.5564, 0.6521, 0.8961], ["P", 0.3872, 0.7657, 0.7641], ["O", 0.2177, 0.4949, 0.9041], ["O", 0.2692, 0.681, 0.7416], ["O", 0.4376, 0.3791, 0.7074], ["O", 0.7157, 0.4608, 0.9122], ["O", 0.1721, 0.1748, 0.6893], ["O", 0.8014, 0.5858, 0.709], ["Lu", 0.8995, 0.8167, 0.688], ["O", 0.1935, 0.34, 0.7425], ["O", 0.9914, 0.4973, 0.9638], ["O", 0.3137, 0.7815, 0.7932], ["O", 0.3159, 0.1503, 0.9635], ["P", 0.1193, 0.225, 0.7658], ["O", 0.9745, 0.9958, 0.9651], ["O", 0.6537, 0.1123, 0.8022], ["Lu", 0.3901, 0.5503, 0.9346], ["O", 0.148, 0.9398, 0.6858], ["O", 0.5249, 0.0031, 0.6467], ["O", 0.6579, 0.3351, 0.6478], ["P", 0.6599, 0.3118, 0.9266], ["O", 0.6536, 0.3259, 0.961], ["O", 0.6146, 0.7983, 0.6463], ["O", 0.9455, 0.7842, 0.8955], ["O", 0.9797, 0.2864, 0.6949], ["O", 0.4648, 0.9243, 0.7527], ["Lu", 0.2607, 0.7522, 0.8378], ["O", 0.9983, 0.2959, 0.8869], ["O", 0.4995, 0.4055, 0.8593], ["O", 0.4822, 0.479, 0.8026], ["O", 0.5501, 0.8779, 0.6917], ["O", 0.4902, 0.711, 0.772], ["O", 0.439, 0.0348, 0.6962], ["O", 0.7081, 0.5356, 0.8276], ["Lu", 0.6174, 0.4647, 0.6789], ["O", 0.6665, 0.7182, 0.694], ["O", 0.1807, 0.3524, 0.6465], ["O", 0.1748, 0.3526, 0.9624], ["Lu", 0.776, 0.1147, 0.8846], ["O", 0.7798, 0.1106, 0.7473], ["P", 0.8704, 0.6358, 0.7406], ["P", 0.0884, 0.4637, 0.8834], ["Lu", 0.2409, 0.3976, 0.693], ["O", 0.3084, 0.1381, 0.6467], ["O", 0.8335, 0.6838, 0.648], ["Lu", 0.4302, 0.1588, 0.8626], ["O", 0.1656, 0.684, 0.6893], ["O", 0.8421, 0.6724, 0.9635], ["O", 0.3761, 0.9827, 0.8364], ["O", 0.8345, 0.1346, 0.8396], ["O", 0.0347, 0.003, 0.6464], ["O", 0.9099, 0.5287, 0.7533], ["O", 0.8388, 0.3557, 0.8149], ["Lu", 0.4361, 0.0515, 0.7887], ["P", 0.5436, 0.4189, 0.8256], ["O", 0.2236, 0.2167, 0.7862], ["P", 0.5515, 0.018, 0.6807], ["P", 0.5574, 0.7543, 0.8704], ["O", 0.003, 0.0722, 0.7497], ["O", 0.0007, 0.5135, 0.9029]]}, "definitions": "The barrier for holes is the channel's valence edge less the insulator's, and that for electrons is the insulator's conduction edge less the channel's. By our own rule, the glass's valence edge passes over one filled level for every 20 anions, which in oxides usually puts it 0.2 to 0.7 eV under the highest, and with nitrogen can put it further. Its conduction edge passes over up to as many empty levels that are spread over fewer than ten atoms.", "run_times": ["r²SCAN and HSE06 on the channel's crystal (8 atoms): 8 s on 16 vCPUs (Intel Xeon).", "melt, quench and vibrations of the glass with PET-MAD, 6 runs (108 atoms): 1,271 to 2,222 s each on 4 vCPUs (AMD EPYC, Intel Xeon).", "r²SCAN relaxation of the glass in the DFT code, 6 runs (108 atoms): 441 to 1,152 s each on 16 vCPUs (AMD EPYC, Intel Xeon).", "levels of the glass in the DFT code, once with HSE06 and twice with dielectric-dependent PBE0, 6 runs (108 atoms): 359 to 1,493 s each on 16 vCPUs (AMD EPYC, Intel Xeon).", "melt and quench of the insulator on the channel with PET-MAD, 10 runs (276 atoms): 870 to 1,468 s each on 16 vCPUs (AMD EPYC, Intel Xeon).", "r²SCAN relaxation of the stack in the DFT code, 10 runs (372 atoms): 247 to 633 s each on 16 vCPUs (AMD EPYC, Intel Xeon)."]}